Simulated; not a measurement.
{"formula": "RbS3", "space_group": "P-1", "property": "refractive index and optical absorption", "method": {"name": "r²SCAN+rVV10 by independent particles, moved to HSE06's gap, without excitons, local fields, phonons or spin–orbit coupling", "program": "dft", "known_error": "In our tests on 54 crystals with direct gaps over 1.2 eV, it missed the refractive index measured below the gap by 3% on average, while Abbe numbers were about a quarter too high, and absorption near the edge was often only half the measured."}, "notes": ["Local fields, which are strong in a molecule or a molecular ion, would lower the index most along its bonds, and can halve the birefringence.", "The onsets share the error of HSE06's gap. In our tests on 150 semiconductors to which it gave 1 to 4 eV, HSE06 missed the measured gap by 0.3 eV on average, and was up to about 1 eV too narrow in ionic ones.", "Coordinates of k are in the reciprocal axes of the conventional cell."], "caution": "The crystal's structure or ground state is in some doubt; see the notes after the results.", "values": {"refractive_index_at_long_wavelengths": 2.32, "electronic_permittivity": 5.55, "refractive_index_at_589_nm": 2.04, "refractive_index_at_589_nm_by_polarisation": {"at 57° from b": 1.71, "at 33° from b": 1.87, "at 28° from c": 2.58}, "birefringence_at_long_wavelengths": 1.036, "birefringence_at_589_nm": 0.863, "abbe_number": null, "onset_of_direct_absorption_at_1_per_μm_eV": 1.5, "onset_above_band_gap_eV": 0.02, "onset_of_direct_absorption_at_10_per_μm_eV": 1.65, "direct_absorption_at_589_nm_per_μm": 26, "efficiency_of_an_ideal_solar_cell_0.5_μm_thick_by_direct_absorption_percent": 31.3}, "structure": {"cell": {"a": 6.251, "b": 6.739, "c": 6.774, "alpha": 89.16, "beta": 117.64, "gamma": 106.23}, "sites": [["Rb", "2i", -0.0545, 0.2902, 0.23], ["S", "2i", -0.0597, 0.1826, 0.7296], ["S", "2i", 0.318, 0.2409, 0.8621], ["S", "2i", 0.4737, 0.4691, 0.7387]], "relaxed_in": "r²SCAN+rVV10", "starting_structure": "a calculated one from the Alexandria database"}, "ground_state": {"method": "r²SCAN+rVV10", "program": "dft", "energy_above_hull_meV_per_atom": 38, "magnetic_order": "none"}, "notes_on_the_results": {"notes": ["Every transition is moved up by 0.39 eV, which makes the least direct gap 1.50 eV, as in HSE06. That is also its band gap, to within 0.02 eV.", "The transition across r²SCAN+rVV10's least direct gap, at the zone-boundary point k = (0.5, 0, 0), is weak: its Kane energy 2|p|²/m is 0.87 eV, as a mean over polarisations. The first transition at that point whose mean Kane energy is 1 eV or more lies 1.05 eV higher.", "Some polarisation reaches 1 per μm at 1.50 eV, and at 2.74 eV all of them do, a spread of 1.24 eV. The first polarisation lies at 57° from c and the last at 29° from b, 89° apart. In between, the strongest absorption falls back to 1.7 per μm, at 2.44 eV.", "Up to 9 eV, the mean ε₂, smoothed by 0.1 eV, has 5 peaks, of which the lowest in energy and the most prominent are 8.1 at 1.8 eV, 3.6 at 3.0 eV, 3.0 at 6.0 eV and 6.6 at 8.9 eV.", "Light of 589 nm lies above the direct gap, so the index there is the real part of a complex one, which we haven't tested and which can change fast with the wavelength. The mean index doesn't rise from 656 nm to 486, where it is 2.69 and 1.73, so it has no Abbe number.", "The mean indices, the absorption, its onsets and the efficiency are from n and k averaged over the three principal polarisations, whose permittivities are the eigenvalues of the complex tensor. The electronic permittivity is the mean of those eigenvalues in the static limit, and so needn't be the mean index squared. At 589 nm the three polarisations have indices of 1.78, 1.87 and 2.48, and coefficients 4πk/λ of 75, 0.33 and 2.9 per μm. The principal polarisations aren't all linear here, so their indices differ from those of linear ones, which give the birefringence. The onsets that are given for single polarisations are for linear ones, which needn't be these. Where the polarisations differ much, a real film or powder can be far from their mean, depending on its grains' size and orientation. Strong transitions at lower photon energies push at least one polarisation's ε₁ near or below zero there. Local fields and those transitions' lifetimes would move and weaken that resonance, so the values at this wavelength are only rough.", "Sunlight (AM1.5G) offers 29.6 mA/cm² above the band gap of 1.48 eV, of which a film 500 nm thick on a mirror, with no reflection at its front, absorbs 28.8. With only the radiative loss of a perfect absorber with that gap, a film's efficiency would be 31.3%.", "The remaining notes are on the crystal's structure and ground state.", "The crystal's relaxation moved far from the starting structure.", "Another structure of this formula, one built by analogy with a form of CsS₃, in space group P-1 too but with its atoms arranged differently, lies 35 meV per atom below the crystal.", "At its size, the gap in r²SCAN+rVV10 is typically 20 to 40% too narrow, by our tests, and can be under half the real one."]}, "run_times": {"this_property": ["HSE06 single point with band energies (8 atoms, 80 k-points, bands at 4 k-points): 8 s on 16 vCPUs (AMD EPYC).", "r²SCAN+rVV10 single point with independent-particle optics (8 atoms, 80 k-points, 70 bands, k·p interpolation between the k-points): 38 s on 4 vCPUs (Intel Xeon).", "r²SCAN+rVV10 single point with independent-particle optics (8 atoms, 80 k-points, 1 k-point for the optics, 14 empty bands): 29 s on 4 vCPUs (Intel Xeon).", "Together these used 6.6 vCPU-minutes."]}}